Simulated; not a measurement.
{"formula": "AgPb2BrCl4", "space_group": "C2/m", "property": "band gap", "method": {"name": "HSE06, without phonons or spin–orbit coupling, but for the values that name the coupling", "program": "dft", "known_error": "In our tests on ten halides of Tl or Pb, HSE06 without spin–orbit coupling missed the measured gap by 0.3 eV on average, either way."}, "notes": ["The change that spin–orbit coupling makes to the gap is from HSE06 made self-consistent with it.", "In our tests on five halides of Tl or Pb, HSE06's gap with the coupling was 0.4 to 1.0 eV narrower than the measured one.", "Coordinates of k are in the reciprocal axes of the conventional cell."], "caution": "The crystal's structure or ground state is in some doubt; see the notes after the results.", "structure": {"cell": {"a": 12.643, "b": 4.143, "c": 8.323, "beta": 111.07}, "sites": [["Ag", "2a", 0, 0, 0], ["Pb", "4i", 0.1833, 0, 0.7108], ["Br", "2d", 0, 0.5, 0.5], ["Cl", "4i", 0.1679, 0, 0.3207], ["Cl", "4i", 0.3706, 0, 0.0513]], "relaxed_in": "r²SCAN+rVV10", "starting_structure": "a calculated one from the Alexandria database"}, "values": {"band_gap_eV": 3.86, "gap_type": "indirect", "valence_top_at": "zone-boundary point k = (0, 0, 0.5)", "conduction_bottom_at": "zone-boundary point k = (1, 0, 0)", "least_direct_gap_eV": 4.05, "least_direct_gap_at": "zone-boundary point k = (1, 0, 0)", "band_gap_with_spin_orbit_eV": 3.17, "least_direct_gap_with_spin_orbit_eV": 3.39}, "ground_state": {"method": "r²SCAN+rVV10", "program": "dft", "energy_above_hull_meV_per_atom": 26, "band_gap_eV": 3.19, "band_gap_with_spin_orbit_eV": 2.5, "magnetic_order": "none"}, "notes_on_the_results": {"notes": ["The remaining notes are on the crystal's structure and ground state.", "The crystal's relaxation moved far from the starting structure."]}, "run_times": {"this_property": ["HSE06 single point with band energies, 2 runs (8 atoms): 7 s (30 k-points, bands at 9 k-points) and 10 s (24 k-points, bands at 2 k-points) on 16 vCPUs.", "HSE06+SOC single point with band energies (8 atoms, 24 k-points, bands at 2 k-points): 45 s on 16 vCPUs (Intel Xeon).", "Together these used 17 vCPU-minutes."]}}